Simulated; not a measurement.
{"film": "amorphous SiO₂ of ordinary density, built by bond switching", "guest": "Pd", "charge": "0", "method": "Plane-wave PAW DFT in our DFT code, at Γ, in fixed periodic cells with one added atom of the guest. Many starts were proposed by a learned potential, and r²SCAN found every structure here, with a cutoff of 330 eV, coarse grids and a held total spin. Energies are single points at those structures, with a free spin and the program's search for lower electronic states, in r²SCAN, r²SCAN+rVV10 and PBEsol at 570 eV, and in HSE06 and DD-PBE0 at 510 eV. (The cutoffs are smooth, and the program's warnings quote their upper ends, 10% higher.) Another method may prefer another site, spin or path than r²SCAN's. DD-PBE0 is PBE0 with 1/ε∞ of exact exchange, here 0.47. A full shell with a wide gap was tested for a magnetic state only in r²SCAN. There is no spin–orbit coupling, and no thermal or zero-point term. A cell's highest filled and lowest empty Kohn–Sham levels are given where they lie at the guest, shifted for its images, which can put them outside the gap.", "cells": "The film is modelled by 5 periodic cells, with no surface, which were chosen from 12 for a low energy and a wide gap. Each was built from chosen groups, with no dangling bond, by Wooten, Winer and Weaire's bond switching on our own rough springs, at a chosen 2.2 g/cm³, so its chemistry is assumed, and a deposited film has more defects. The learned potential PET-MAD-S 1.6 then relaxed each, with or without a brief anneal, and kept whichever of 50 or more local disturbances lowered it, and r²SCAN+rVV10 relaxed it to zero stress. This record uses 2 of them.", "check_against_measurements": "This film and charge haven't been checked. In the method's main check, which it missed, singly charged ions' barriers in SiO₂ and As₂Se₃ were about a quarter too low. Six looser comparisons were from 56% too low to 31% too high, and four disputed or doubtful measurements were missed by factors of 2 to 9.", "known_errors": "Cells' barriers scatter by a median 21% of their mean. A missed chain leaves a barrier too high, and a missed site too low. Searched twice as hard from another seed, 11 barriers under 2.8 eV moved by a mean of 7% (37% at worst). Higher ones are usually too high: 11 moved by a mean of 12% (39% at worst), mostly downwards. The RPA, at r²SCAN's structures, differed from 113 full shells' barriers by a mean of 4%, and VASP's r²SCAN from 14 barriers by 1%. In cells four times as large, 9 barriers at charge +1 moved by a mean of 1.4%, and 3 other saddles weren't found again. Real films have rarer and deeper traps, and other defects, than a few small cells do.", "film_alone": {"atoms_in_a_cell": {"Si": 36, "O": 72}, "density_g_per_cm3": 2.27, "r²SCAN_permittivity_at_Γ_as_a_median_of_three_cells": {"static": 3.81, "optical": 2.13}, "gap_at_Γ_eV": {"r²SCAN": 6.45, "r²SCAN+rVV10": 6.32, "PBEsol": 5.72, "HSE06": 7.55, "DD-PBE0": 10.63}}, "definitions": "A cell's barrier is the highest top on the lowest chain of hops found that takes the guest from its lowest site to a site at least 10 Å away, and counts from the lowest site. The search, in r²SCAN, pulled the guest from the low sites in many directions, ran elastic bands between some of them, converged the saddles that mattered, and relaxed to both sides of each. The other methods were run only at the first site and r²SCAN's one or two highest tops, so they can miss their own highest. It's that atom's own barrier, with no field and no other defect. The charge is the whole cell's, and the barrier has no correction for its images. The film's strain energy is that of its atoms as they stand, with the guest taken away, over the untouched film. Its lasting change compares the last site with the first, each emptied and relaxed. Two of the film's atoms count as bonded up to 0.33 Å over their covalent radii's sum, unless both are Si, Ge, B or P and they share two or more N, O or C neighbours. A bond is listed as broken or made only if their distance also changes by over 0.5 Å, and a metal's contacts with metals, Si or Ge aren't listed.", "this_charge's_mean_energy_over_the_stablest_at_mid-gap_eV": {"r²SCAN": 0.0, "HSE06": 0.22}, "mean_barrier_eV": {"r²SCAN": 0.62, "r²SCAN+rVV10": 0.64, "PBEsol": 0.87, "HSE06": 0.42, "DD-PBE0": 0.21}, "methods_spread_percent_of_r²SCAN's": 106, "methods_agree_on_the_cells'_order": false, "rates": {"about": "log₁₀ of the rate a second of such a move, from each method's mean barrier, with an assumed prefactor of 10¹³ a second, no field, and the film and the charge unchanged. An error of 0.2 eV is 1.5 powers of ten at 400 °C.", "100 °C": {"r²SCAN": 4.6, "r²SCAN+rVV10": 4.4, "PBEsol": 1.2, "HSE06": 7.3, "DD-PBE0": 10.2, "r²SCAN's_slowest_and_fastest_cells": [2.8, 6.4]}, "400 °C": {"r²SCAN": 8.4, "r²SCAN+rVV10": 8.2, "PBEsol": 6.5, "HSE06": 9.9, "DD-PBE0": 11.4, "r²SCAN's_slowest_and_fastest_cells": [7.3, 9.3]}}, "by_cell": {"cell 1": {"search": "213 pulls and 18 bands met 55 sites and 18 converged saddles, in 4,764 force calls, of which the last 3,603 gained little or nothing.", "barrier_eV": {"r²SCAN": 0.49, "r²SCAN+rVV10": 0.47, "PBEsol": 0.67, "HSE06": 0.45, "DD-PBE0": 0.31}, "r²SCAN": {"lowest_site": {"film's_bonds_changed": "none", "neighbours_Å": "O 2.09, O 2.23, Si 2.36", "guest's_Bader_charge_e": 0.02, "cell's_moment_μB": 0, "highest_filled_level": {"over_the_film's_valence_edge_eV": 3.0, "share_on_the_guest": 0.87}, "lowest_empty_level": {"over_the_film's_valence_edge_eV": 5.99, "share_on_the_guest": 0.31}, "film's_strain_energy_eV": 0.97, "atoms_within_3.6_Å_of_the_guest_xyz": "O 0.38 2.04 -0.18; O -0.31 -2.10 0.67; Si -0.43 1.89 1.35; O -0.58 0.83 2.62; Si 1.00 -2.94 0.08; O -1.93 2.47 1.03; O 2.39 -2.27 0.56; O 0.81 -2.89 -1.51; Si -1.24 -2.56 1.96; Si 0.60 3.18 -1.32"}, "highest_top": {"distance_from_the_lowest_site_Å": 6.6, "film's_bonds_changed_since_then": "none", "neighbours_Å": "O 2.36", "guest's_Bader_charge_e": 0.05, "cell's_moment_μB": 0, "highest_filled_level": {"over_the_film's_valence_edge_eV": 4.45, "share_on_the_guest": 0.91}, "film's_strain_energy_eV": 0.07, "atoms_within_3.6_Å_of_the_guest_xyz": "O 1.57 1.62 0.69; O 1.73 -1.18 -1.65; O -0.99 -1.09 2.32; O 0.50 0.80 -2.87; O -1.69 1.97 -1.71; Si 0.75 2.38 1.86; O 0.08 1.30 2.84; Si 1.96 0.22 -2.45; Si 2.07 2.41 -0.64; Si -0.24 2.19 -2.40; Si -0.16 -0.20 3.40; O 0.80 3.00 -1.45; O 2.79 1.30 -1.57; O -1.37 -3.20 0.65; O -0.09 -3.21 -1.55; O -0.33 3.38 1.17"}, "hops": [{"top_eV": 0.48, "neighbours_at_the_top_Å": "O 2.39, O 2.46", "next_site_eV": 0.37, "neighbours_there_Å": "O 2.20, O 2.23, Si 2.47", "guest_moves_Å": 4.4, "film's_largest_move_Å": 0.3, "lesser_sites_passed": 2}, {"top_eV": 0.49, "neighbours_at_the_top_Å": "O 2.59, O 2.61, Si 2.73", "next_site_eV": 0.31, "neighbours_there_Å": "O 2.29, O 2.29", "guest_moves_Å": 2.2, "film's_largest_move_Å": 0.4}, {"top_eV": 0.49, "neighbours_at_the_top_Å": "O 2.36", "next_site_eV": 0.36, "neighbours_there_Å": "O 2.41, O 2.46", "guest_moves_Å": 2.3, "film's_largest_move_Å": 0.1, "lesser_sites_passed": 1}, {"top_eV": 0.48, "top_is": "a site with next to no barrier beside it", "neighbours_at_the_top_Å": "O 2.39", "next_site_eV": 0.32, "neighbours_there_Å": "O 2.32, O 2.47", "guest_moves_Å": 2.6, "film's_largest_move_Å": 0.2, "lesser_sites_passed": 1}, {"top_eV": 0.37, "neighbours_at_the_top_Å": "O 2.27", "next_site_eV": 0.31, "neighbours_there_Å": "O 2.25, O 2.34", "guest_moves_Å": 1.0, "film's_largest_move_Å": 0.3}], "film's_bonds_changed_at_the_end": "none", "lasting_change_in_the_film_eV": 0.0}}, "cell 2": {"search": "367 pulls and 20 bands met 68 sites and 36 converged saddles, in 7,687 force calls, of which the last 3,789 gained little or nothing.", "barrier_eV": {"r²SCAN": 0.76, "r²SCAN+rVV10": 0.81, "PBEsol": 1.06, "HSE06": 0.39, "DD-PBE0": 0.11}, "r²SCAN": {"lowest_site": {"film's_bonds_changed": {"broken": {"Si–O": 1}}, "neighbours_Å": "O 1.96, O 2.08, Si 2.20", "guest's_Bader_charge_e": -0.07, "cell's_moment_μB": 0, "highest_filled_level": {"over_the_film's_valence_edge_eV": 2.33, "share_on_the_guest": 0.66}, "lowest_empty_level": {"over_the_film's_valence_edge_eV": 5.72, "share_on_the_guest": 0.41}, "film's_strain_energy_eV": 4.27, "atoms_within_3.6_Å_of_the_guest_xyz": "O -1.20 -1.48 -0.47; O 1.51 1.37 0.41; Si 1.42 -1.60 0.51; O -0.29 2.86 -0.76; O 2.85 -0.83 0.74; Si 1.28 2.81 -0.35; Si -2.17 -1.46 -1.72; O 1.52 -2.67 -0.68; Si 2.87 0.75 1.11; O 1.09 -2.49 1.82; O -1.72 -0.49 -2.93; O -1.56 2.80 1.50"}, "highest_top": {"distance_from_the_lowest_site_Å": 6.7, "film's_bonds_changed_since_then": {"made": {"Si–O": 1}}, "neighbours_Å": "O 2.64", "guest's_Bader_charge_e": 0.05, "cell's_moment_μB": 0, "highest_filled_level": {"over_the_film's_valence_edge_eV": 4.45, "share_on_the_guest": 0.93}, "film's_strain_energy_eV": 0.03, "atoms_within_3.6_Å_of_the_guest_xyz": "O -1.95 1.24 1.29; O 1.87 1.63 0.96; O 2.41 0.59 -1.45; Si 2.86 0.65 0.12; O -2.91 -0.48 -0.37; O 2.92 -0.91 0.59; Si -3.07 0.08 1.15; O 1.31 -2.05 2.28; Si -1.73 2.77 0.86; O -0.26 3.27 1.28; O -1.88 2.93 -0.74; Si 1.21 2.85 1.81"}, "hops": [{"top_eV": 0.61, "neighbours_at_the_top_Å": "O 2.17, O 2.21, Si 2.31", "next_site_eV": 0.34, "neighbours_there_Å": "Si 2.44, O 2.44, O 2.53", "guest_moves_Å": 1.7, "film's_largest_move_Å": 1.0}, {"top_eV": 0.72, "neighbours_at_the_top_Å": "O 2.55", "next_site_eV": 0.37, "neighbours_there_Å": "O 2.33, O 2.34", "guest_moves_Å": 5.6, "film's_largest_move_Å": 0.2, "lesser_sites_passed": 3}, {"top_eV": 0.76, "neighbours_at_the_top_Å": "O 2.64", "next_site_eV": 0.35, "neighbours_there_Å": "O 2.23, O 2.33", "guest_moves_Å": 5.3, "film's_largest_move_Å": 0.2, "lesser_sites_passed": 2}, {"top_eV": 0.69, "neighbours_at_the_top_Å": "O 2.56, O 2.62, Si 2.70", "next_site_eV": 0.26, "neighbours_there_Å": "O 2.10, O 2.28, Si 2.35", "guest_moves_Å": 2.6, "film's_largest_move_Å": 0.5}, {"top_eV": 0.56, "neighbours_at_the_top_Å": "Si 2.54, O 2.63", "next_site_eV": 0.3, "neighbours_there_Å": "O 2.30, O 2.31", "guest_moves_Å": 4.4, "film's_largest_move_Å": 0.6, "lesser_sites_passed": 1}, {"top_eV": 0.48, "neighbours_at_the_top_Å": "O 2.31", "next_site_eV": 0.41, "neighbours_there_Å": "O 2.24, O 2.40, Si 2.58", "guest_moves_Å": 1.4, "film's_largest_move_Å": 0.2}], "film's_bonds_changed_at_the_end": {"made": {"Si–O": 1}}, "lasting_change_in_the_film_eV": 0.0}}}, "run_times": ["further relaxations at one charge, in r²SCAN at the searches' cutoff, in our DFT code, 2 runs (109 atoms): 62 to 107 s each on one H100.", "a stretch of the search for hops, in r²SCAN at the searches' cutoff, in our DFT code, 2 runs (109 atoms): 587 to 930 s each on one H100.", "single points in r²SCAN, with the search for lower states, in our DFT code, 6 runs (108 to 109 atoms): 137 to 751 s each on 8 vCPUs (AMD EPYC 9755).", "single points in r²SCAN, then r²SCAN+rVV10, then PBEsol, with the search for lower states, in our DFT code, 6 runs (109 atoms): 163 to 387 s each on 8 vCPUs (AMD EPYC 9755).", "single points in HSE06, then DD-PBE0, with the search for lower states, in our DFT code, 6 runs (109 atoms): 30 to 62 s each on one H100.", "relaxations of the film with the guest taken out, in r²SCAN at the searches' cutoff, in our DFT code, 2 runs (108 atoms): 134 to 158 s each on 4 vCPUs (AMD EPYC 9755).", "bands that could complete a lower chain, in r²SCAN at the searches' cutoff, in our DFT code (109 atoms): 27 s on one H100."]}